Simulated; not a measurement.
{"property": "binding energies and charge levels of a defect pair", "host": "wurtzite AlN", "formula": "AlN", "space_group": "P6_3mc", "defect": "Hf on a site of Al next to an interstitial H", "symbol": "Hf_Al–H_i", "method": "The defects' values and the gaps are calculated by DFT, and not measured. The main ones are the hybrid HSE06's, with PBE0's and r²SCAN's beside them where those were obtained. The program is the DFT code, a plane-wave PAW code, at 420 eV, with one mean-value k-point in each supercell. In every functional the cell is held at r²SCAN's lattice, and the host's sites and the distances between them are r²SCAN's. At each charge r²SCAN relaxed many starts in the small cell (sites, bonds made or broken, spins and random moves), and the best of those in the main cell. HSE06 then relaxed the best few at the charges that might be stable, with further starts where a carrier might settle on one atom. PBE0, whose gap is wider, relaxed HSE06's lowest states again. Charged cells have Kumagai and Oba's correction (Phys. Rev. B 89, 195205), by our own code, with the static permittivity. Band edges are the perfect crystal's in the same functional, a hybrid's from a coarse mesh plus r²SCAN's change to a fine one, and they aren't shifted to the measured gap. As a check of the size, r²SCAN's lowest structures were relaxed again in the large cell. There is no spin–orbit coupling, dispersion term or vibrational energy. Each run's spin is collinear and fixed. Open shells with no net spin were tried only on dangling bonds in a covalent crystal, or where some moments had turned over by themselves. Holes on separate anions were mostly tried only with parallel spins, so their net spin is undecided.", "known_error": "Against 60 measured levels of pairs, most of them in Si and none a deep one in an oxide, this method's HSE06 missed by 0.09 eV on average and by at most 0.42, so close levels or spins may be in the wrong order, and 14 of the 60 came out metastable or at or beyond a band's edge. Against 18 measured binding energies HSE06 missed by 0.21 eV on average and by at most 0.74, nearly always binding too strongly. Other functionals' values weren't checked against measurements. Levels in wide-gap oxides and nitrides are probably less sure, since they move with the share of exact exchange. The large cell moved about 95% of r²SCAN's levels and bindings by 0.09 eV or less, though it tends to move a layered host's further. Searching 61 defects again, with three times the random moves, found a lower state in HSE06 for 5 of them, by 0.2 to 0.5 eV, and at 7 of 183 stable charges.", "definitions": "The two parts are nearest neighbours of their kinds of site, and an interstitial lies beside its partner or on an atom beside it. A binding energy is the separate parts' energy less the pair's, so it's positive where they attract. At a fixed charge the parts share it in the cheapest way that their counted states allow, which may leave a hole (h⁺) or an electron (e⁻) to the crystal. At a given Fermi level each has its own stable charge, and electrons come and go at that level. A neutral defect is the lowest of its neutral state and its charged ones with their carriers given to the crystal, at the band's edge or self-trapped. Each charge has the lowest sites, shape and spin that were found for it, so a level may join states on unlike sites. Levels are thermodynamic. Stable charges, structures and unlabelled values are HSE06's. A level at or just beyond an edge is of a localised state, and may lie inside the real gap, above all where HSE06's is too narrow. Another functional's values are for the same charges, from its own valence band, and may lie outside its own gap. They're left out where no such state was obtained in it, or its lowest isn't counted. A state isn't counted if a carrier has over 30% of its weight spread on the far half of the atoms, so shallow, hydrogen-like levels are missing, and such a donor or acceptor shows as charged across the gap. Nor is one in which the host breaks down at an extreme charge, by joining its anions with more holes than the parts bring or by further atoms leaving their sites, though most that have a milder charge's shape do count, as do most pairs with v_O at +2. Such states weren't searched in full. A state's energy is its cell's less the perfect cell's, with its electrons exchanged at the valence band's top and no reservoir for its atoms. Its nearest atoms are in Å from its middle. An atom's moment is the spin in its share of the cell, which can be a neighbour's dangling bond's. A small v is a vacancy.", "notes_with_values_in_HSE06_unless_they_name_another_method": ["Some of these results are doubtful; see the notes after them."], "band_gap_eV": {"HSE06": 5.6, "PBE0": 6.32, "r2SCAN": 4.88}, "binding_energies": {"at_fixed_charge": [{"reaction": "Hf_Al(+1) + H_i(+1) → Hf_Al–H_i(+2)", "binding_eV": {"HSE06": -0.39, "PBE0": -0.39, "r2SCAN": -0.4, "r2SCAN_in_the_large_cell": -0.4}}, {"reaction": "Hf_Al(+1) + H_i(-1) → Hf_Al–H_i(0)", "binding_eV": {"HSE06": 1.31, "PBE0": 1.31, "r2SCAN": 1.3, "r2SCAN_in_the_large_cell": 1.28}}, {"reaction": "Hf_Al(0) + H_i(-1) → Hf_Al–H_i(-1)", "binding_eV": {"HSE06": 0.8, "PBE0": 0.81, "r2SCAN": 0.79, "r2SCAN_in_the_large_cell": 0.79}}], "by_fermi_level_in_HSE06": [{"fermi_level": "the valence band's top", "reaction": "Hf_Al(+1) + H_i(+1) → Hf_Al–H_i(+2)", "binding_eV": {"HSE06": -0.39}}, {"fermi_level": "mid-gap", "reaction": "Hf_Al(+1) + H_i(+1) + 2 e⁻ → Hf_Al–H_i(0)", "binding_eV": {"HSE06": 0.44}}, {"fermi_level": "the conduction band's bottom", "reaction": "Hf_Al(-1) + H_i(-1) → Hf_Al–H_i(-1) + e⁻", "binding_eV": {"HSE06": 0.65}}], "between_neutral_defects_in_HSE06": {"binding_eV": {"HSE06": 3.86}, "with_their_carriers_in_the_crystal": []}}, "stable_charges_in_HSE06": [2, 0, -1], "charge_transition_levels": [{"transition": "(+2/0)", "above_valence_band_eV": {"HSE06": 2.38, "PBE0": 2.76, "r2SCAN": 1.77, "r2SCAN_in_the_large_cell": 1.78}, "below_conduction_band_in_HSE06_eV": 3.22}, {"transition": "(0/-1)", "above_valence_band_eV": {"HSE06": 5.45, "PBE0": 5.83, "r2SCAN": 4.84, "r2SCAN_in_the_large_cell": 4.83}, "below_conduction_band_in_HSE06_eV": 0.15}], "levels_of_metastable_charges_between": [{"transition": "(+2/+1)", "above_valence_band_eV": {"HSE06": 3.43, "r2SCAN": 2.68}, "below_conduction_band_in_HSE06_eV": 2.17}, {"transition": "(+1/0)", "above_valence_band_eV": {"HSE06": 1.34, "r2SCAN": 0.85}, "below_conduction_band_in_HSE06_eV": 4.26}], "levels_at_or_just_beyond_an_edge_in_HSE06": [{"transition": "(-1/-2)", "above_valence_band_eV": {"HSE06": 5.91, "r2SCAN": 5.32}, "below_conduction_band_in_HSE06_eV": -0.31}], "parts_alone": {"Hf_Al": {"stable_charges_in_HSE06": [1, 0, -1], "charge_transition_levels": [{"transition": "(+1/0)", "above_valence_band_eV": {"HSE06": 4.94, "PBE0": 5.32, "r2SCAN": 4.33, "r2SCAN_in_the_large_cell": 4.34}, "below_conduction_band_in_HSE06_eV": 0.66}, {"transition": "(0/-1)", "above_valence_band_eV": {"HSE06": 5.45, "PBE0": 5.83, "r2SCAN": 4.87, "r2SCAN_in_the_large_cell": 4.87}, "below_conduction_band_in_HSE06_eV": 0.15}]}, "H_i": {"stable_charges_in_HSE06": [1, -1], "charge_transition_levels": [{"transition": "(+1/-1)", "above_valence_band_eV": {"HSE06": 3.23, "PBE0": 3.61, "r2SCAN": 2.62, "r2SCAN_in_the_large_cell": 2.62}, "below_conduction_band_in_HSE06_eV": 2.37}], "levels_of_metastable_charges_between": [{"transition": "(+1/0)", "above_valence_band_eV": {"HSE06": 4.07, "r2SCAN": 3.36}, "below_conduction_band_in_HSE06_eV": 1.53}, {"transition": "(0/-1)", "above_valence_band_eV": {"HSE06": 2.39, "r2SCAN": 1.87}, "below_conduction_band_in_HSE06_eV": 3.2}]}}, "states": [{"method": "HSE06", "charge": 2, "stable_for_fermi_levels_eV": [0.0, 2.38], "net_spin_μB": 0, "structure": "One H lies between the sites, with 1 N at 1.03 Å. One Hf lies on a 4-fold site of Al, with 5 N at 2.00 to 2.87 Å. Those two atoms are 3.11 Å apart.", "energy_eV": {"HSE06": -15202.401}, "of_which_Kumagai_Oba_correction_eV": 1.262, "nearest_atoms": ["H 1.29 0.75 -0.43", "Hf -1.29 -0.75 0.43", "N 0.44 0.26 -0.14", "N -3.01 0.16 -0.06", "N -1.37 -2.69 -0.06", "N -1.35 -0.78 2.47", "Al 1.89 -0.89 0.63", "Al 0.18 2.09 0.64", "Al 0.21 0.12 -2.17", "N 3.30 0.11 -0.03", "N 1.75 2.81 -0.03", "Al 3.32 1.92 0.58", "Al 3.32 0.10 -1.95", "Al 1.75 2.83 -1.95"], "next_state_found": {"method": "HSE06", "higher_by_eV": {"HSE06": 0.18}, "net_spin_μB": 0, "structure": "One Hf lies on a 4-fold site of Al, with 5 N at 2.01 to 2.89 Å. One H lies between the sites, with 1 N at 1.03 Å. Those two atoms are 2.82 Å apart."}}, {"method": "HSE06", "charge": 1, "stable_for_fermi_levels_eV": null, "net_spin_μB": 1, "structure": "One Hf lies on a 4-fold site of Al, with 5 N at 2.03 to 2.92 Å and 1 H at 2.08 Å. One H lies between the sites, with 3 Al at 2.00 to 2.38 Å, 4 N at 2.04 to 2.29 Å and 1 Hf at 2.08 Å. Those two atoms are 2.08 Å apart. Its largest moments, in μB, are 0.49 on H.", "energy_eV": {"HSE06": -15198.975}, "of_which_Kumagai_Oba_correction_eV": 0.425}, {"method": "HSE06", "charge": 0, "stable_for_fermi_levels_eV": [2.38, 5.45], "net_spin_μB": 0, "structure": "One Hf lies on a 4-fold site of Al, with 1 H at 1.86 Å and 4 N at 2.04 to 2.10 Å. One H lies between the sites, with 2 Al at 1.81 Å and 1 Hf at 1.86 Å. Those two atoms are 1.86 Å apart.", "energy_eV": {"HSE06": -15197.635}, "of_which_Kumagai_Oba_correction_eV": 0, "nearest_atoms": ["Hf -0.75 -0.43 -0.34", "H 0.75 0.43 0.34", "Al 2.24 -0.41 -0.24", "Al 0.77 2.15 -0.24", "N 0.86 -1.51 -0.97", "N -0.88 1.50 -0.97", "N -0.85 -0.49 1.74", "N -2.50 -1.44 -0.90", "N 2.36 1.36 -0.92", "N 2.32 -0.49 1.68", "N 0.74 2.25 1.69", "Al 2.29 1.32 2.24", "Al 0.76 -1.38 2.26", "Al -0.81 1.35 2.26"]}, {"method": "HSE06", "charge": -1, "stable_for_fermi_levels_eV": [5.45, 5.6], "net_spin_μB": 1, "structure": "One H lies between the sites, with 2 Al at 1.80 Å and 1 Hf at 1.87 Å. One Hf lies on a 4-fold site of Al, with 1 H at 1.87 Å and 4 N at 2.03 to 2.15 Å. Those two atoms are 1.87 Å apart. Its largest moments, in μB, are 0.32 on Hf.", "energy_eV": {"HSE06": -15192.187}, "of_which_Kumagai_Oba_correction_eV": -0.031, "nearest_atoms": ["H 0.73 0.49 0.31", "Hf -0.73 -0.49 -0.31", "Al 2.23 -0.33 -0.27", "Al 0.72 2.20 -0.26", "N 0.91 -1.43 -1.05", "N -0.85 -0.39 1.79", "N -2.58 -1.32 -0.99", "N -0.92 1.55 -0.98", "N 2.34 1.45 -0.95", "N 2.30 -0.41 1.67", "N 0.72 2.33 1.66", "Al 2.26 1.40 2.21"], "next_state_found": {"method": "HSE06", "higher_by_eV": {"HSE06": 0.18}, "net_spin_μB": 1, "structure": "One Hf lies 0.32 Å from a 4-fold site of Al, with 1 H at 1.97 Å and 5 N at 2.06 to 2.84 Å. One H lies between the sites, with 3 Al at 1.93 to 2.08 Å, 1 Hf at 1.97 Å and 4 N at 2.22 to 2.29 Å. Those two atoms are 1.97 Å apart. Its largest moments, in μB, are 0.33 on Hf, 0.12 on Al and 0.12 on Al."}}, {"method": "HSE06", "charge": -2, "stable_for_fermi_levels_eV": null, "net_spin_μB": 2, "structure": "One Hf lies on a 4-fold site of Al, with 1 H at 1.84 Å and 4 N at 2.08 to 2.23 Å. One H lies between the sites, with 2 Al at 1.77 to 1.83 Å and 1 Hf at 1.84 Å. Those two atoms are 1.84 Å apart. Its largest moments, in μB, are 0.68 on Hf and 0.17 on Al.", "energy_eV": {"HSE06": -15186.279}, "of_which_Kumagai_Oba_correction_eV": 0.341}], "search": {"charges_tried": [-2, -1, 0, 1, 2, 3, 4], "r2SCAN_relaxations_in_the_small_cell": 391, "r2SCAN_relaxations_in_the_main_cell": 35, "HSE06_relaxations": 14}, "host_crystal": {"lattice": "relaxed in r²SCAN", "primitive_cell_Å": ["3.1066 0.0000 0.0000", "-1.5533 2.6904 0.0000", "0.0000 0.0000 4.9785"], "atoms_Å": ["Al 0.0000 1.7936 0.0010", "Al 1.5533 0.8968 2.4902", "N 0.0000 1.7936 1.9008", "N 1.5533 0.8968 4.3900"], "static_permittivity_in_r2SCAN_xx_yy_zz": [7.7, 7.7, 9.1], "supercells": {"small": {"atoms": 72, "nearest_image_Å": 9.6}, "main": {"atoms": 160, "nearest_image_Å": 12.4, "matrix": [[-4, 0, 0], [1, -2, 2], [2, 5, 0]], "k_point": [0.188, 0.145, 0.25]}, "large": {"atoms": 320, "nearest_image_Å": 15.9}}}, "notes_on_the_results": {"notes_with_values_in_HSE06_unless_they_name_another_method": ["Hf_Al–H_i(-2) has another spin within 0.1 eV, so its spin is undecided.", "Hf_Al(-1) has another spin within 0.1 eV, so its spin is undecided."]}, "run_times": ["search of many r²SCAN relaxations, four at a time, in the small cell, 11 runs (72 to 73 atoms): 457 to 1,211 s each on 16 vCPUs (AMD EPYC).", "r²SCAN relaxation, in the main cell, 36 runs: 26 to 125 s each on 8 vCPUs (AMD EPYC, Intel Xeon).", "HSE06 band edges, in the primitive cell (4 atoms): 8 s on 32 vCPUs (AMD EPYC).", "r²SCAN band edges, in the primitive cell, 2 runs (4 atoms): 6 to 10 s each on 32 vCPUs (AMD EPYC).", "HSE06 relaxation, in the main cell, 15 runs: 5 to 14 s each on one H100.", "r²SCAN relaxation, in the large cell: 29 s on 32 vCPUs (AMD EPYC).", "r²SCAN relaxation, in the large cell, 3 runs: 5 to 7 s each on one H100.", "PBE0 relaxation, in the main cell, 4 runs: 4 to 7 s each on one H100.", "PBE0 band edges, in the primitive cell (4 atoms): 9 s on 32 vCPUs (AMD EPYC)."]}